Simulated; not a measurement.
{"formula": "Rh3Te4", "space_group": "C2/m", "property": "Raman spectrum", "method": {"name": "harmonic modes at Γ, from force constants by perturbation theory in r²SCAN", "program": "The DFT code, with our own scripts for the modes and their symmetries", "known_error": "In our tests on 8 metals, half of 23 measured Raman lines were met within 2.1%, but three were 13 to 15% off."}, "notes": ["Only a few kinds of bond are examined in naming a mode's motion, so it may also stretch others.", "The lines' areas aren't calculated.", "The k-points can move a metal's low modes far: in our tests a denser mesh raised one by half in one metal, and made a large imaginary one real in another.", "The values leave out spin–orbit coupling."], "caution": "Some of these results are doubtful; see the notes after them.", "values": {"lines_allowed_by_symmetry": 9, "strongest_line_cm-1": null, "strongest_line_percent_of_area": null, "strongest_line_efficiency_1e-9_per_cm_per_sr": null, "total_efficiency_1e-9_per_cm_per_sr": null, "lines": [{"frequency_cm-1": 75, "symmetry": "Bg", "kinetic_energy_and_motion": "Te 53%, Rh 47%"}, {"frequency_cm-1": 82, "symmetry": "Ag", "kinetic_energy_and_motion": "Te 72%, Rh 28%"}, {"frequency_cm-1": 116, "symmetry": "Ag", "kinetic_energy_and_motion": "Te 78%, Rh 22%"}, {"frequency_cm-1": 127, "symmetry": "Ag", "kinetic_energy_and_motion": "Te 81%, Rh 19%"}, {"frequency_cm-1": 128, "symmetry": "Bg", "kinetic_energy_and_motion": "Te 99%"}, {"frequency_cm-1": 156, "symmetry": "Ag", "kinetic_energy_and_motion": "Te 78%, Rh 22%"}, {"frequency_cm-1": 179, "symmetry": "Ag", "kinetic_energy_and_motion": "Rh 73%, Te 27%; stretches Rh–Te"}, {"frequency_cm-1": 180, "symmetry": "Bg", "kinetic_energy_and_motion": "Rh 52%, Te 48%; stretches Rh–Te"}, {"frequency_cm-1": 194, "symmetry": "Ag", "kinetic_energy_and_motion": "Te 65%, Rh 35%"}], "optical_modes_by_where_symmetry_allows_them": {"Raman": "6Ag + 3Bg", "infrared": "3Au + 6Bu"}}, "structure": {"cell": {"a": 13.037, "b": 3.973, "c": 6.873, "beta": 119.13}, "sites": [["Rh", "2a", 0, 0, 0], ["Rh", "4i", 0.2648, 0, 0.2817], ["Te", "4i", 0.1217, 0, 0.4532], ["Te", "4i", 0.3661, 0, 0.021]], "relaxed_in": "r²SCAN", "starting_structure": "a calculated one from the Materials Project"}, "ground_state": {"method": "r²SCAN", "program": "dft", "energy_above_hull_meV_per_atom": 0, "magnetic_order": "none"}, "notes_on_the_results": {"notes": ["In r²SCAN the crystal has no gap, so any laser would be in resonance.", "A separate calculation of its harmonic spectrum, by frozen waves, found no imaginary mode at its own wavevectors."]}, "run_times": {"this_property": ["r²SCAN DFPT Γ-point phonons with their ground state (7 atoms, 560 k-points): 19 min on 16 vCPUs (Intel Xeon)."]}}